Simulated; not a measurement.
{"film": "amorphous In–Ga–Zn oxide (In:Ga:Zn = 4:2:3)", "defect": "two H in an oxygen vacancy", "method": "Plane-wave PAW DFT in VASP 6.6.1, with the potentials In_d, Ga_d_GW, Zn, O and H, at 450 eV, in a periodic amorphous cell of about 72 metal atoms, made self-consistent at the one k-point (¼, ¼, ¼). Each run begins with a rough one in PBEsol, which in a charged cell gives a BRMIX warning, as it starts from neutral atoms. Every run is a single point at a structure that r²SCAN relaxed in our DFT code, in a cell that a learned potential had quenched. A defect's structure is a minimum from a search about one site. It needn't be the lowest there, nor its charge the stable one. The cell has one defect for about 100 O, and a uniform background cancels any charge. Its O are matched to the perfect film's by the least movement, which also names any vacant site, and a distance from the defect is from the nearest of that site and its H. r²SCAN and LAK are meta-GGAs, and HSE06 is a screened hybrid. A quadrupole coupling, as NMR sees it, is C_Q = eQV_zz/h, where V_zz is the largest principal value in size of the electric field gradient at the nucleus, with the atoms at rest and no spin. η is that tensor's asymmetry, from 0 to 1, and near 1 the sign of C_Q means little. Q is 2.85783 for ²H, −25.58 for ¹⁷O, 772 for ¹¹⁵In, 107 for ⁷¹Ga and 122 for ⁶⁷Zn, in mb (Pyykkö, Mol. Phys. 116, 1328, 2018), the last good to 8%. The cores are frozen, so their polarisation is left out. The atoms described are any H, any hydroxyl's O, the nearest metal to any H on metal and, where electrons are trapped, the nearby metal or pair of metals whose spheres gain most s electrons in r²SCAN. Beside an H, those must also match the metals that hold the electrons in our DFT code. If that leaves no O or no metal, the most changed one is added, which is that within 4 Å whose 1s level the defect moves most, up or down. In, Ga and Zn count as bonded to O within 2.65, 2.35 and 2.5 Å, and to H within 2.45, 2.2 and 2.25, and H to O within 1.3.", "film's_making": "The film is modelled by 6 cubic, periodic and stoichiometric cells of 168 atoms, with no surface and no hydrogen of their own. A learned potential cooled each from a melt, at 10 K/ps from 1,900 to 700 K, at no pressure. 2 more of this film's cells were dropped for beginning to crystallise. r²SCAN relaxed the cells to zero pressure, though a cube keeps a shear stress of about 1 GPa, and aged them: it put a vacancy (neutral, and +2) or a proton at each O, or a hydride beside each metal atom, relaxed, undid that and relaxed again, and kept any form that was over 0.04 eV lower with no O–O or metal–metal bond. A wider search can still find lower ones. A sputtered or ALD film isn't made so, and its structure may differ.", "known_errors": "Against PySCF's r²SCAN with all electrons in 11 small molecules, the gradients at In, Ga and Zn were on average 10 to 12% too small with the usual potentials, and 2 to 4% with semicore ones, which free the next s and p shells. With either they were about 4% too small at O, and 3% too large at H. In four cells of amorphous InGaZnO₄, semicore potentials raised In's by 10%, Ga's by 9% and Zn's by 4%. No value here is corrected for that. In five defects' cells with the usual potentials, a cutoff of 600 eV or four k-points moved an element's in r²SCAN by under 1% on average. No larger cell was tried, and no second code has repeated a film.", "lab_check": "Against seven measured couplings of Zn, Ga and O in crystalline oxides and hydroxides, r²SCAN's median miss was 20%, which misses our bar of 15%, LAK's 20% and HSE06's 18%. r²SCAN's were 20 to 26% too small at three Ga, 43% at the one Zn, and up to 17% too large at three O. With semicore potentials, which we tried afterwards, its median miss was 18%. We found none at In or H, or in a film.", "series": "Quadrupole couplings: pairs of H in oxygen vacancies in amorphous In–Ga–Zn oxide (In:Ga:Zn = 4:2:3)", "cell": {"name": "cell 6, site 152", "atoms_with_no_defect": "In32 Ga16 Zn24 O96", "side_Å": 13.03, "film's_density_g/cm³": 6.04}, "charge": "+2", "hydrogen_is": "one H on metal and a hydroxyl", "metals_about_the_vacant_site_in_the_perfect_film": "InGaZn2", "atoms_within_4_Å_of_the_defect_or_described_below,_by_their_numbers_in_this_cell,_xyz_in_Å": "the vacant site: 0.06 0.02 0.26; H 167: 0.00 0.00 0.00; H 168: -1.16 -1.35 3.21; O 126: -1.12 -2.30 3.04; Ga 45: 0.27 -1.24 -0.95; Zn 59: -1.40 1.28 -0.45; Zn 56: 0.29 -2.47 1.72; In 26: 1.49 1.67 1.38; O 77: 0.35 0.60 2.81; O 140: -0.47 2.44 0.73; In 12: -3.10 -2.66 2.28; O 139: -3.33 -0.61 1.94; O 153: -0.54 -2.76 -0.05; O 163: -1.13 -1.81 5.99; O 122: -0.82 -1.30 -2.41; O 146: 1.99 -1.62 -1.28; O 141: -2.74 0.06 -0.94; O 110: 2.35 1.64 -0.47; O 88: 1.98 -1.57 1.92; In 27: 0.14 -3.26 5.25; O 80: -3.86 -2.46 4.26; In 1: -1.08 1.88 3.46; Ga 38: -2.92 -2.13 5.84; O 98: -1.35 1.87 -2.47; In 3: 2.02 -0.36 3.81; O 154: 1.83 -2.42 4.55; Zn 65: -0.66 0.12 6.31; Zn 70: 3.11 -1.73 0.36; O 104: -1.86 1.39 5.37; O 119: 1.17 0.35 5.72; In 8: -2.19 -2.81 -1.57; O 96: -0.74 -4.99 4.60; O 157: 1.11 -4.28 1.94; In 28: -2.46 0.06 -3.06; O 158: 3.18 0.92 2.50; Ga 34: -4.27 0.97 2.42", "nuclei": [{"nucleus": "²H of atom 167", "is": "an H on metal", "neighbours_(and_how_many_O_each_metal_has)": "Ga at 1.58 Å (3 O), Zn at 1.94 Å (3 O); nearest O at 2.59 and 2.81 Å", "C_Q_MHz": {"r²SCAN": 0.073, "LAK": 0.076, "HSE06": 0.073}, "η": {"r²SCAN": 0.28, "LAK": 0.28, "HSE06": 0.3}}, {"nucleus": "²H of atom 168", "is": "a hydroxyl's H", "neighbours_(and_how_many_O_each_metal_has)": "nearest O at 0.971 and 2.50 Å; its O has Zn at 1.94 Å (4 O), In at 2.15 Å (5 O)", "C_Q_MHz": {"r²SCAN": 0.29, "LAK": 0.291, "HSE06": 0.292}, "η": {"r²SCAN": 0.04, "LAK": 0.04, "HSE06": 0.04}}, {"nucleus": "¹⁷O of atom 126", "is": "a hydroxyl's O", "neighbours_(and_how_many_O_each_metal_has)": "Zn at 1.94 Å (4 O), In at 2.15 Å (5 O); H at 0.971 Å", "from_the_defect_Å": 0.97, "in_the_perfect_film": "Zn at 1.90 Å (5 O), In at 2.05 Å (5 O), In at 2.10 Å (4 O)", "moved_from_there_Å": 0.16, "in_the_perfect_film_in_r²SCAN": {"C_Q_MHz": 6.05, "η": 0.37}, "C_Q_MHz": {"r²SCAN": -6.1, "LAK": -6.41, "HSE06": -6.1}, "η": {"r²SCAN": 0.51, "LAK": 0.44, "HSE06": 0.54}}, {"nucleus": "⁷¹Ga of atom 45", "is": "the nearest metal to an H on metal", "neighbours": "O at 1.80, 1.83 and 1.94 Å; H at 1.58 Å; nearest metal Zn at 2.93 Å", "from_the_defect_Å": 1.58, "in_the_perfect_film": "O at 1.79, 1.82, 1.84 and 1.89 Å; nearest metal Zn at 2.81 Å", "moved_from_there_Å": 0.09, "in_the_perfect_film_in_r²SCAN": {"C_Q_MHz": 16.4, "η": 0.52}, "C_Q_MHz": {"r²SCAN": 24.7, "LAK": 24.7, "HSE06": 25.3}, "η": {"r²SCAN": 0.33, "LAK": 0.33, "HSE06": 0.34}}], "other_atoms_within_4_Å": {"columns": "the atom (and its neighbours), its distance from the defect in Å, C_Q in MHz in the perfect film in r²SCAN, the same here in r²SCAN, LAK and HSE06, and η here in r²SCAN", "rows": ["Zn 59 (3 O and 1 H, was 4 O) 1.94 -33.5 -38.8 -39.0 -41.0 0.59", "Zn 56 (4 O, was 5 O) 2.37 -25.6 -14.3 -14.4 -14.8 0.85", "In 26 (5 O, was 6 O) 2.46 238 272 269 286 0.82", "O 77 (In3, was In3Zn) 2.50 -3.07 4.34 4.00 4.59 0.49", "O 140 (In2Zn, was In3Zn) 2.52 2.62 4.91 4.57 5.14 0.17", "In 12 (5 O) 2.52 -204 234 231 246 0.81", "O 139 (In2Ga) 2.62 -3.62 -4.22 -3.90 -4.43 0.84", "O 153 (InGa2Zn) 2.81 -3.33 4.25 3.91 4.46 0.51", "O 163 (InGaZn) 2.82 4.28 5.05 4.70 5.26 0.34", "O 122 (In2GaZn) 2.86 -3.31 2.92 2.80 3.04 0.91", "O 146 (InGaZn) 2.87 5.86 5.79 5.28 6.08 0.39", "O 141 (In2Zn) 2.90 4.67 4.35 3.98 4.58 0.54", "O 110 (In2Zn) 2.91 5.51 4.78 4.45 4.98 0.56", "O 88 (InZn3) 3.00 2.16 1.91 1.84 1.94 0.10", "In 27 (4 O) 3.08 171 357 355 378 0.47", "O 80 (In2Ga) 3.10 4.57 3.96 3.70 4.16 0.48", "In 1 (4 O, was 5 O) 3.24 157 256 253 270 0.52", "Ga 38 (4 O) 3.26 12.5 12.9 12.9 13.5 0.34", "O 98 (In3Zn) 3.38 -2.23 2.47 2.26 2.65 0.66", "In 3 (6 O) 3.38 -141 -136 -134 -144 0.21", "O 154 (In2Zn) 3.45 -3.55 -4.00 -3.72 -4.27 0.61", "Zn 65 (4 O, was 5 O) 3.46 12.6 11.3 11.6 11.6 0.55", "Zn 70 (4 O) 3.52 -6.1 4.4 4.4 4.5 0.89", "O 104 (InGaZn) 3.55 4.00 -2.95 -2.76 3.11 0.97", "O 119 (InZn3) 3.82 1.34 -1.31 -1.23 -1.36 0.71", "In 8 (5 O) 3.89 259 -213 -210 -227 0.74", "O 96 (In2Zn) 3.92 5.96 5.42 5.05 5.65 0.38", "O 157 (InZn3, was InGaZn2) 3.92 3.83 -1.80 -1.67 -1.99 0.91", "In 28 (5 O) 3.93 206 235 234 249 0.81", "O 158 (In4) 3.95 2.19 2.31 2.14 2.49 0.27", "Ga 34 (5 O, was 4 O) 3.95 16.3 -16.5 -16.5 -17.0 0.55"]}, "run_times": ["r²SCAN ground state, with core levels and field gradients, in VASP, 2 runs (168 to 169 atoms): 496 to 498 s each on 16 vCPUs (AMD EPYC, Intel Xeon).", "LAK ground state, with core levels and field gradients, in VASP (169 atoms): 690 s on 16 vCPUs (Intel Xeon).", "HSE06 ground state, with core levels and field gradients, in VASP (169 atoms): 3,510 s on 16 vCPUs (AMD EPYC)."]}